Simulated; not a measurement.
{"formula": "BiGaIr2S6", "space_group": "P2_1/m", "property": "Bader charges", "method": {"name": "r²SCAN, with Bader's analysis of the density", "program": "our DFT code", "known_error": "In our tests on over 100 crystals, our DFT code's and VASP's mean charges of an element differed by 0.01 e in the median, and by about 0.3 e at most, in perchlorates, where our DFT code's match a calculation with all the electrons."}, "notes": ["Sites are numbered by element in the order of the structure's list, and are given only where an element's atoms differ by 0.05 e or more.", "A Bader charge is not an oxidation state: in a salt it's usually smaller, and in an alloy it also counts how the atoms share the space.", "Our own script averages the atoms' charges, and gives any maximum of the density on a bond between two like atoms of a non-metal or metalloid to those atoms.", "The values leave out spin–orbit coupling."], "caution": "The crystal's structure or ground state is in some doubt; see the notes after the results.", "structure": {"cell": {"a": 10.56, "b": 3.683, "c": 11.565, "beta": 116.24}, "sites": [["Bi", "2e", 0.0995, 0.25, 0.372], ["Ga", "2e", 0.6623, 0.25, 0.9211], ["Ir", "2e", 0.2516, 0.25, 0.7526], ["Ir", "2e", 0.4572, 0.25, 0.3532], ["S", "2e", 0.0499, 0.25, 0.7963], ["S", "2e", 0.2537, 0.25, 0.1446], ["S", "2e", 0.4587, 0.25, 0.7228], ["S", "2e", 0.6322, 0.25, 0.5699], ["S", "2e", 0.6399, 0.25, 0.107], ["S", "2e", 0.8554, 0.25, 0.3917]], "relaxed_in": "r²SCAN", "starting_structure": "a calculated one from the Open Quantum Materials Database"}, "values": {"mean_charges_e": {"Bi": 1.31, "Ga": 1.26, "Ir": 0.6, "S": -0.63}, "charges_of_unlike_sites_e": {"S1": -0.66, "S2": -0.77, "S3": -0.54, "S4": -0.54, "S5": -0.6, "S6": -0.66}, "mean_basin_volumes_Å3": {"Bi": 22.1, "Ga": 13.0, "Ir": 15.9, "S": 22.2}}, "ground_state": {"method": "r²SCAN", "program": "our DFT code", "energy_above_hull_meV_per_atom": 28, "magnetic_order": "none"}, "notes_on_the_results": {"notes": ["The remaining notes are on the crystal's structure and ground state.", "Spin–orbit coupling narrows the gap in r²SCAN little, if at all. In our tests on such compounds of Pb, Bi or Po, that gap was typically 20 to 30% narrower than HSE06's, which may itself be too wide."]}, "run_times": {"this_property": ["Our DFT code, r²SCAN single point with Bader charges (20 atoms, 100 k-points): 20 s on 16 vCPUs (AMD EPYC)."]}}